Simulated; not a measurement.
{"formula": "NiPd14Pt", "space_group": "Amm2", "property": "relaxed structure and formation energy", "method": {"name": "r²SCAN", "program": "dft", "known_error": "On magnetic metals in our tests, it missed measured formation enthalpies by 0.08 eV per atom and volumes by 2% on average. Its competing phases and elements may have used any of our builds. Put on one zero, their energies agreed within 0.13 meV per atom in nine of ten, but about one magnetic run in fifty ended in another state."}, "notes": ["A learned potential took the relaxation's first steps, and DFT finished it. No distortion of lower symmetry was looked for, except any that an order of spins or orbitals brings, so the crystal may be unstable against one.", "The values with spin–orbit coupling rest on a further run, with no atom moved and the spins started along c. All the others leave it out.", "The hull is built from a list of measured and predicted phases of these elements, in the same method. Most of those were relaxed by a learned potential and then loosely by DFT, which in a few left the potential's cell as it was.", "In our tests the cohesive energies of 22 transition metals missed by 0.4 eV per atom on average, and a compound carries its elements' errors in proportion.", "The states at the Fermi level are averaged over about 0.1 eV.", "A label such as Pd1 counts that element's sites, in the structure's order.", "The formation energy is relative to ferromagnetic fcc Ni, fcc Pd (ferromagnetic in r²SCAN, unlike the real metal; the moments lower that metal by about 10 meV per Pd atom) and fcc Pt.", "Our list of phases has no other structure of this formula, so none was compared.", "r²SCAN can give a metal moments that are too large, or that the real one lacks, and can choose the wrong order."], "values": {"formation_energy_eV_per_atom": 0.007, "energy_above_hull_meV_per_atom": 25, "cohesive_energy_eV_per_atom": 4.23, "band_gap_eV": 0.0, "states_at_fermi_level_per_eV_per_atom": 1.16, "unenhanced_sommerfeld_coefficient_mJ_per_K2_per_mol_of_atoms": 2.74, "density_g_per_cm3": 12.21, "volume_Å3_per_atom": 14.82, "magnetic_order": "ferromagnetic", "kind_of_order_is_decided_in_this_method": true, "net_moment_μB_per_formula_unit": 7.14, "formation_energy_with_spin_orbit_eV_per_atom": 0.007, "band_gap_with_spin_orbit_eV": 0.0, "states_at_fermi_level_with_spin_orbit_per_eV_per_atom": 1.24, "dimensions_of_bonding": 3, "is_polar": true, "nearest_neighbours_Å": {"Ni–Pd": 2.72, "Pd–Pd": 2.73, "Pd–Pt": 2.73}, "neighbours": {"Ni": "10 Pd (4 at 2.72 and 6 at 2.75 Å) and 2 Pt at 2.75 Å [anticuboctahedron]", "Pd1, Pd2 and Pd6": "12 Pd at 2.74 to 2.80 Å [anticuboctahedron]", "Pd3": "11 Pd at 2.73 to 2.79 Å and 1 Ni at 2.75 Å [cuboctahedron]", "Pd4": "11 Pd (4 at 2.75, 6 at 2.76 and 1 at 2.77 Å) and 1 Pt at 2.77 Å [cuboctahedron]", "Pd5": "8 Pd (3 at 2.74, 3 at 2.75 and 2 at 2.76 Å), 2 Pt at 2.74 and 2.76 Å and 2 Ni at 2.75 Å [anticuboctahedron]", "Pd7": "1 Ni at 2.72 Å, 10 Pd at 2.73 to 2.80 Å and 1 Pt at 2.73 Å [cuboctahedron]", "Pt": "10 Pd at 2.73 to 2.77 Å and 2 Ni at 2.75 Å [anticuboctahedron]"}, "lowest_mixture_of_other_formulas": [{"formula": "Pd", "share_of_atoms": 0.75}, {"formula": "NiPd2Pt", "space_group": "P4mm", "share_of_atoms": 0.25, "formation_energy_eV_per_atom": -0.073, "structure_is_by_analogy": true}], "energy_above_that_mixture_meV_per_atom": 25}, "structure": {"cell": {"a": 9.051, "b": 5.494, "c": 9.534}, "sites": [["Ni", "2a", 0, 0, 0], ["Pd", "2b", 0.5, 0, 0.1648], ["Pd", "2b", 0.5, 0, 0.6648], ["Pd", "4c", 0.2476, 0, 0.8334], ["Pd", "4c", 0.2501, 0, 0.3323], ["Pd", "4d", 0, 0.2493, 0.2498], ["Pd", "4e", 0.5, 0.2493, 0.9152], ["Pd", "8f", 0.2458, 0.2483, 0.0812], ["Pt", "2a", 0, 0, 0.4989]], "relaxed_in": "r²SCAN", "before_relaxation": {"source": "a calculated one from the Alexandria database", "space_group": "Amm2", "cell": {"a": 9.157, "b": 5.552, "c": 9.609}, "sites": [["Ni", "2a", 0, 0, 0], ["Pd", "2b", 0.5, 0, 0.1652], ["Pd", "2b", 0.5, 0, 0.6653], ["Pd", "4c", 0.2474, 0, 0.8339], ["Pd", "4c", 0.2504, 0, 0.3329], ["Pd", "4d", 0, 0.2496, 0.251], ["Pd", "4e", 0.5, 0.2494, 0.9157], ["Pd", "8f", 0.2455, 0.2481, 0.0818], ["Pt", "2a", 0, 0, 0.4997]]}}, "run_times": {"relaxation_and_ground_state": ["The learned potential PET-OMat, first guess at the structure, which DFT may not use (16 atoms): 9 s on 4 vCPUs (Intel Xeon).", "r²SCAN single point, 2 runs (16 atoms): 57 s (48 k-points, spin-polarised) and 69 s (180 k-points, light settings) on 4 vCPUs (Intel Xeon).", "r²SCAN single point, 9 runs (spin-polarised): from 19 s (16 atoms, 180 k-points, light settings) to 6.9 min (32 atoms, 324 k-points) on 16 vCPUs, summing to 15 min.", "r²SCAN relaxation, 2 runs (16 atoms, spin-polarised): 31 s (180 k-points, 6 steps) and 4.4 min (1,008 k-points, 4 steps) on 16 vCPUs.", "r²SCAN single point, 8 runs (spin-polarised, light settings): from 68 s (32 atoms, 96 k-points) to 19 min (64 atoms, 48 k-points) on 16 vCPUs, summing to 35 min.", "r²SCAN single point with band energies (16 atoms, 1,008 k-points, bands at 188 k-points, spin-polarised): 2.0 min on 16 vCPUs (AMD EPYC).", "r²SCAN single point with density of states (16 atoms, 108 k-points, 864-point k-mesh for the density of states, spin-polarised): 2.4 min on 16 vCPUs (Intel Xeon).", "r²SCAN+SOC single point with density of states (16 atoms, 108 k-points, 864-point k-mesh for the density of states): 5.3 min on 16 vCPUs (Intel Xeon).", "Together these used 17 vCPU-hours."]}}